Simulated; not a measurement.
{"formula": "Ca2Au5Ga3", "space_group": "Cmc2_1", "property": "electric field gradients and quadrupole couplings", "method": {"name": "r²SCAN", "program": "dft", "known_error": "These runs use's own PAW data, which differ from the ground state's."}, "notes": ["The gradients are for atoms at rest. Vzz is the tensor's principal value of largest size. A coupling is the size of eQVzz/h, for the isotope's tabulated quadrupole moment Q (Stone, IAEA, INDC(NDS)-0833, 2021). A site's number counts its element's sites in the structure's order.", "Spin–orbit coupling is left out, which can move the gradients at and beside Au. In our tests it moved some heavy elements' by next to nothing, and Bi's in Bi₂Se₃ by over half."], "caution": "Some of these results are doubtful; see the notes after them.", "structure": {"cell": {"a": 4.529, "b": 24.383, "c": 7.151}, "sites": [["Ca", "4a", 0, 0.0207, 0], ["Ca", "4a", 0, 0.3228, 0.0514], ["Au", "4a", 0, 0.1023, 0.6975], ["Au", "4a", 0, 0.2084, 0.8612], ["Au", "4a", 0, 0.2101, 0.2779], ["Au", "4a", 0, 0.3803, 0.4697], ["Au", "4a", 0, 0.4468, 0.8029], ["Ga", "4a", 0, 0.1063, 0.3248], ["Ga", "4a", 0, 0.2767, 0.5711], ["Ga", "4a", 0, 0.4506, 0.1837]], "relaxed_in": "r²SCAN", "starting_structure": "a calculated one from the Alexandria database"}, "values": {"sites": {"Ca1": {"Vzz_1e21_V_per_m2": -0.45, "asymmetry": 0.91, "isotope": "43Ca", "quadrupole_coupling_size_MHz": 0.444, "highest_NQR_line_MHz": 0.087}, "Ca2": {"Vzz_1e21_V_per_m2": 1.63, "asymmetry": 0.5, "isotope": "43Ca", "quadrupole_coupling_size_MHz": 1.61, "highest_NQR_line_MHz": 0.336}, "Au1": {"Vzz_1e21_V_per_m2": 19.4, "asymmetry": 0.48, "Vzz_axis": "at 74° to its shortest bond (to Ga)", "isotope": "197Au", "quadrupole_coupling_size_MHz": 257, "highest_NQR_line_MHz": 133}, "Au2": {"Vzz_1e21_V_per_m2": -3.24, "asymmetry": 0.94, "Vzz_axis": "at 34° to its shortest bond (to Ga)", "isotope": "197Au", "quadrupole_coupling_size_MHz": 42.8, "highest_NQR_line_MHz": 24.4}, "Au3": {"Vzz_1e21_V_per_m2": -5.2, "asymmetry": 0.31, "Vzz_axis": "at 35° to its shortest bond (to Ga)", "isotope": "197Au", "quadrupole_coupling_size_MHz": 68.7, "highest_NQR_line_MHz": 34.9}, "Au4": {"Vzz_1e21_V_per_m2": -8.1, "asymmetry": 0.38, "Vzz_axis": "at 83° to its shortest bond (to Ga)", "isotope": "197Au", "quadrupole_coupling_size_MHz": 107, "highest_NQR_line_MHz": 54.8}, "Au5": {"Vzz_1e21_V_per_m2": 7.63, "asymmetry": 0.15, "Vzz_axis": "towards a neighbouring Ga", "isotope": "197Au", "quadrupole_coupling_size_MHz": 101, "highest_NQR_line_MHz": 50.6}, "Ga1": {"Vzz_1e21_V_per_m2": 8.5, "asymmetry": 0.73, "isotope": "69Ga", "quadrupole_coupling_size_MHz": 35.2, "highest_NQR_line_MHz": 19.1}, "Ga2": {"Vzz_1e21_V_per_m2": 2.5, "asymmetry": 0.11, "isotope": "69Ga", "quadrupole_coupling_size_MHz": 10.3, "highest_NQR_line_MHz": 5.17}, "Ga3": {"Vzz_1e21_V_per_m2": 2.19, "asymmetry": 0.28, "isotope": "69Ga", "quadrupole_coupling_size_MHz": 9.05, "highest_NQR_line_MHz": 4.58}}}, "ground_state": {"method": "r²SCAN", "program": "dft", "energy_above_hull_meV_per_atom": 45, "magnetic_order": "none"}, "notes_on_the_results": {"notes": ["At Au2, a coarser mesh of k-points changes the gradient by 5%.", "At Au5, a coarser mesh of k-points changes the gradient by 6%.", "By Löwdin's projections in the DFT code, Au1's d orbitals hold 9.63 electrons, and dxy + dx²−y² − (dxz + dyz)/2 − dz² is 0.00, with z along the axis of Vzz; Au4's d orbitals hold 9.69 electrons, and dxy + dx²−y² − (dxz + dyz)/2 − dz² is −0.01, with z along the axis of Vzz; Au5's d orbitals hold 9.59 electrons, and dxy + dx²−y² − (dxz + dyz)/2 − dz² is −0.01, with z along the axis of Vzz. These counts move charge from anions to cations, so they compare only between sites with like neighbours, and to about 0.03 electron. A positive imbalance makes Vzz more positive, but uneven p orbitals, which aren't counted, often outweigh it.", "The gradient at Au1, Au2, Au3, Au4 and Au5 is less sure than the known error says. Those of linear gold(I) were 11 to 38% too small, and those of square-planar gold(III) up to 1.9 mm/s off, most of all where the measured one is near zero.", "At Ca1, Ca2, Ga1, Ga2 and Ga3, a coarser mesh of k-points may change the gradient by up to a quarter, or by 0.04 × 10²¹ V/m² where it is small.", "Where the asymmetry is near 1, Vzz's sign and axis say little."]}, "run_times": {"this_property": ["r²SCAN single point with electric field gradients (20 atoms, 480 k-points): 1.8 min on 16 vCPUs (Intel Xeon).", "r²SCAN single point with electric field gradients on a coarser k-mesh as a check (20 atoms, 288 k-points): 2.0 min on 4 vCPUs (Intel Xeon).", "r²SCAN single point (20 atoms, 288 k-points): 75 s on 16 vCPUs (Intel Xeon).", "Together these used 56 vCPU-minutes."]}}